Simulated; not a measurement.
{"formula": "MgZnO2", "space_group": "R-3m", "property": "phonon spectrum", "method": {"name": "harmonic phonons by finite displacements in r²SCAN", "program": "The DFT code for the forces and phonopy 4.13 for the interpolation, with our own scripts for the force constants and sums", "known_error": "In our tests of r²SCAN on insulators without moments, the highest optical frequency at Γ, without any longitudinal shift, was typically 1.3% from the measured one (91 crystals) and the entropy at 298 K 1.2% (62), with nine in ten within about 6 and 4%, but one soft polar mode was 30% too low."}, "notes": ["The force constants are from frozen waves at 8 distinct wavevectors, on a superlattice that is at least 11 Å across.", "The LO–TO splitting is from Born charges and ε∞ found by perturbation theory with r²SCAN.", "The optical frequencies at Γ are without the shift of the longitudinal modes.", "The sums over the modes are given whether or not the crystal survives to each temperature, and leave out anharmonicity and thermal expansion.", "An instability between the calculated wavevectors could be missed, as could a weak one to a uniform strain.", "The Debye temperature is that of a Debye spectrum with the same mean frequency, and can lie far from the usual one, which rests on the sound waves.", "The dispersion's lines are in the reciprocal axes of the conventional cell, and run from Γ up to the wave that doubles the primitive cell. A point with * is interpolated, which is least sure for the lowest branches, and can make a real mode imaginary. At ζ = 0 the longitudinal modes have their shift for that direction.", "Wavevectors q are in the reciprocal axes of the conventional cell.", "The remaining notes are on the crystal's structure and ground state.", "The gap in r²SCAN is typically 20 to 30% too narrow, by our tests."], "values": {"has_imaginary_modes": false, "highest_frequency_cm-1": 657, "optical_frequencies_at_gamma_cm-1": [167, 167, 302, 306, 306, 356, 356, 439, 557], "highest_longitudinal_frequency_at_gamma_cm-1": 657, "frequencies_at_zone_boundary_cm-1": {"q = (0, 0, 3/2)": [103, 103, 132, 132, 214, 309, 309, 315, 356, 356, 574, 654], "q = (0, 1/2, 1)": [136, 154, 196, 271, 306, 308, 324, 410, 416, 465, 517, 559], "q = (1/2, 0, 1/2)": [137, 169, 244, 261, 307, 362, 381, 406, 408, 438, 515, 543]}, "dispersion_cm-1": {"(ζ, 0, 0)": {"ζ = 0": [0, 0, 0, 167, 195, 302, 306, 306, 356, 439, 557, 641], "ζ = 3/8*": [131, 155, 227, 243, 305, 347, 353, 382, 396, 469, 492, 581], "ζ = 3/4": [121, 143, 181, 221, 307, 312, 322, 385, 391, 428, 545, 565], "ζ = 9/8*": [90, 116, 162, 169, 213, 320, 320, 341, 360, 387, 565, 625], "ζ = 3/2": [136, 154, 196, 271, 306, 308, 324, 410, 416, 465, 517, 559]}, "(ζ, ζ, 0)": {"ζ = 0": [0, 0, 0, 167, 195, 302, 306, 306, 356, 439, 557, 641], "ζ = 1/6*": [120, 143, 195, 235, 302, 319, 352, 376, 389, 444, 508, 599], "ζ = 1/4": [152, 171, 212, 295, 310, 341, 384, 422, 426, 468, 472, 550], "ζ = 1/3*": [160, 186, 194, 305, 352, 370, 388, 389, 441, 476, 485, 517], "ζ = 1/2": [136, 154, 196, 271, 306, 308, 324, 410, 416, 465, 517, 559]}, "(0, 0, ζ)": {"ζ = 0": [0, 0, 0, 167, 167, 306, 306, 356, 356, 395, 557, 657], "ζ = 3/8*": [31, 31, 68, 164, 164, 307, 307, 356, 356, 387, 560, 656], "ζ = 3/4*": [61, 61, 132, 155, 155, 308, 308, 356, 356, 364, 566, 655], "ζ = 9/8*": [88, 88, 142, 142, 187, 309, 309, 334, 356, 356, 571, 654], "ζ = 3/2": [103, 103, 132, 132, 214, 309, 309, 315, 356, 356, 574, 654]}}, "density_of_states": {"bin_width_cm-1": 40, "percent_of_modes": [0, 1, 3, 11, 9, 5, 3, 11, 12, 14, 11, 4, 5, 7, 3, 2, 0]}, "mean_frequency_cm-1": 335, "mean_frequency_by_element_cm-1": {"Mg": 340, "Zn": 177, "O": 412}, "debye_temperature_of_the_mean_frequency_K": 643, "widest_gap_cm-1": 0, "zero_point_energy_meV_per_atom": 62.3, "vibrational_free_energy_meV_per_atom": {"50 K": 62, "100 K": 61, "200 K": 54, "298 K": 39, "600 K": -45, "1000 K": -211}, "vibrational_entropy_J_per_K_mol_atoms": {"50 K": 0.6, "100 K": 3.4, "200 K": 11.2, "298 K": 18.3, "600 K": 33.6, "1000 K": 45.9}, "isochoric_heat_capacity_J_per_K_mol_atoms": {"50 K": 1.8, "100 K": 7.0, "200 K": 15.7, "298 K": 19.8, "600 K": 23.5, "1000 K": 24.4}, "isochoric_specific_heat_at_298_K_J_per_g_K": 0.651, "mean_on_site_force_constant_N_per_m": {"Mg": 179, "Zn": 141, "O": 170}, "rms_displacement_along_one_axis_at_298_K_Å": {"Mg": 0.067, "Zn": 0.072, "O": 0.069}, "rms_displacement_along_one_axis_at_0_K_Å": {"Mg": 0.048, "Zn": 0.04, "O": 0.053}, "rms_displacement_by_axis_at_298_K_Å": {"Mg": {"c": 0.068, "perpendicular to c": 0.066}, "Zn": {"c": 0.07, "perpendicular to c": 0.073}, "O": {"c": 0.069, "perpendicular to c": 0.069}}}, "structure": {"cell": {"a": 3.001, "c": 14.626}, "sites": [["Mg", "3a", 0, 0, 0], ["Zn", "3b", 0, 0, 0.5], ["O", "6c", 0, 0, 0.2523]], "relaxed_in": "r²SCAN", "starting_structure": "a calculated one from the Alexandria database"}, "ground_state": {"method": "r²SCAN", "program": "dft", "energy_above_hull_meV_per_atom": 50, "magnetic_order": "none"}, "notes_on_the_results": {"notes": ["The zone's boundary is listed only where a wave doubles the cell. The softest mode there has 97% of its kinetic energy on Zn, and moves the atoms mostly perpendicular to c. Zn moves furthest.", "The spectrum has no gap wider than 6 cm⁻¹."]}, "run_times": {"this_property": ["r²SCAN single point, 34 runs: from 6 s (4 atoms, 512 k-points) to 31 s (16 atoms, 128 k-points) on 4 vCPUs (AMD EPYC), summing to 11 min.", "r²SCAN DFPT permittivity and Born charges with their ground state (4 atoms, 256 k-points, further k-points of its own for the field's response): 11 s on 4 vCPUs (AMD EPYC).", "phonopy, phonon spectrum and thermal properties from given force constants (4 atoms): 2 s on 4 vCPUs (Intel Xeon).", "phonopy, phonon density of states from given force constants (4 atoms): 2 s on 4 vCPUs (Intel Xeon).", "phonopy, phonon dispersion from given force constants (4 atoms): 2 s on 4 vCPUs (Intel Xeon).", "Together these used 45 vCPU-minutes."]}}